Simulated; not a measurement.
{"material": "Nb₃Ge on H-terminated diamond(111)", "family": "contacts to diamond", "design": {"semiconductor": "diamond", "face": "(111)", "contact": "Nb3Ge", "termination": "H"}, "name": "Nb₃Ge on H-terminated diamond(111)", "semiconductor": "diamond", "semiconductor_face": "(111)", "contact": "Nb3Ge", "contact_structure": "A15", "contact_space_group": "Pm-3n", "spin": "none, so any magnetic order is left out", "terminating_element": "H", "segregated_element": null, "method": "Periodic cells of alternating semiconductor and contact, each with two interfaces and its own orientation of the contact, which takes the strain. The learned potential PET-MAD chose each cell's endings and arrangement. Our DFT code then relaxed all but the semiconductor's middle in r²SCAN (PAW, 480 eV). A barrier joins r²SCAN's Fermi level to the bulk's HSE06 band edges through the electrostatic potential in that middle, with spin–orbit coupling in the valence edge. It and the interface energy are means of the cell's two interfaces. The interface energy is against the bulk semiconductor and the strained contact, whose strain energy is the learned potential's, at the chemical potentials given, which are in the middle of any range that is left free, and against the pure element for any added atoms. That with no reservoir has each cell at the potentials that favour it least, of those that the two crystals allow. A relaxation has settled once its forces are under 0.12 eV/Å and the next step promises under 0.03 eV, or once they are under 0.35 eV/Å and two steps have gained under 0.03 eV.", "check_against_measurements": {"summary": "This method failed its comparison with measurements on such contacts. Against published hole barriers of 38 contacts on bare or terminated diamond, it was 0.62 eV off (root mean square), and 0.31 eV too high on average. The difference between two contacts or terminations was 0.66 eV off, which ties with the 0.67 eV of predicting none. Compounds and interface energies are unchecked. That comparison came before terminated faces were made to keep their order, and a rerun of most of those cases was no better. The calculated gap is 5.30 eV, against a measured 5.47 (as quoted by Baumann and Nemanich, Journal of Applied Physics 83, 2072, 1998). So these values are this method's, and aren't known to be a real contact's.", "properties": {}}, "notes": ["every interface is clean and at 0 K; the search lets the outer 3 to 4 Å of each crystal mix, which for a reactive metal can take up most or all of the contact, as that may be only 11 Å thick", "the search is short and can miss the lowest arrangement, and the barriers have no image lowering or band bending", "the k-mesh is shifted to leave out the zone's centre, so states at a band's very edge aren't sampled; a negative barrier means that the Fermi level lies in the band, and its size is rough", "VASP supplied the band edges' small steps from the k-mesh to the true extrema, and the spin–orbit shift", "each face has one terminating atom for each of its outer atoms, and the search favoured arrangements that keep that layer on it under the contact"], "caution": "Some of these results are doubtful; see the notes after them.", "electron_barrier_eV": 4.75, "hole_barrier_eV": 0.54, "hse06_band_gap_eV": 5.3, "interface_energy_J_per_m2": 0.79, "interface_energy_with_no_reservoir_J_per_m2": 0.9, "values_are": "means over the cells", "cells_without_a_result": 0, "barrier_standard_error_eV": 0.1, "barrier_standard_error_is": "from the 0.14 eV by which such a contact's cells usually scatter", "chemical_potentials_against_the_elements_eV": {"C": 0.0, "Nb": -0.22, "Ge": -0.67}, "cells": [{"contact_face": "(111)", "contact_strains_percent": [3.8, 3.8], "area_angstrom2": 49.4, "formula": "C180H18Ge10Nb27", "electron_barrier_eV": 4.76, "hole_barrier_eV": 0.54, "interface_energy_J_per_m2": 0.8, "k_mesh": [4, 4, 1], "largest_force_eV_per_angstrom": 0.285, "relaxation_settled": true, "thickest_mixed_layer_angstrom": 0.0, "contact_atoms": 37, "contact_atoms_over_3.6_angstrom_from_the_semiconductors": 37, "structure_from_the_learned_potential": {"lattice_angstrom": [[7.553, 0.0, 0.0], [-3.777, 6.541, 0.0], [-0.064, -1.61, 39.171]], "species": ["Ge", "Nb", "Nb", "Nb", "Ge", "Nb", "Nb", "Nb", "Ge", "H", "H", "H", "H", "H", "H", "H", "H", "H", "C", "C", "C", "C", "C", "C", "C", "C", "C", "C", "C", "C", "C", "C", "C", "C", "C", "C", "C", "C", "C", "C", "C", "C", "C", "C", "C", "C", "C", "C", "C", "C", "C", "C", "C", "C", "C", "C", "C", "C", "C", "C", "C", "C", "C", "C", "C", "C", "C", "C", "C", "C", "C", "C", "C", "C", "C", "C", "C", "C", "C", "C", "C", "C", "C", "C", "C", "C", "C", "C", "C", "C", "C", "C", "C", "C", "C", "C", "C", "C", "C", "C", "C", "C", "C", "C", "C", "C", "C", "C", "C", "C", "C", "C", "C", "C", "C", "C", "C", "C", "C", "C", "C", "C", "C", "C", "C", "C", "C", "C", "C", "C", "C", "C", "C", "C", "C", "C", "C", "C", "C", "C", "C", "C", "C", "C", "C", "C", "C", "C", "C", "C", "C", "C", "C", "C", "C", "C", "C", "C", "C", "C", "C", "C", "C", "C", "C", "C", "C", "C", "C", "C", "C", "C", "C", "C", "C", "C", "C", "C", "C", "C", "C", "C", "C", "C", "C", "C", "C", "C", "C", "C", "C", "C", "C", "C", "C", "C", "C", "C", "H", "H", "H", "H", "H", "H", "H", "H", "H", "Ge", "Nb", "Nb", "Nb", "Ge", "Nb", "Nb", "Nb", "Ge", "Nb", "Nb", "Nb", "Ge", "Nb", "Nb", "Nb", "Ge", "Nb", "Nb", "Nb", "Ge", "Nb", "Nb", "Nb", "Ge", "Nb", "Nb", "Nb"], "cartesian_positions_angstrom": [[3.768, 6.614, -17.088], [2.726, 0.617, -16.198], [2.872, 3.976, -16.199], [5.703, 2.169, -16.2], [-0.009, 4.434, -15.71], [-2.76, 5.073, -14.957], [1.924, 6.505, -14.956], [0.81, 1.725, -14.956], [3.766, 2.257, -14.297], [2.531, 4.352, -11.599], [6.293, 2.174, -11.605], [0.004, 4.357, -11.605], [-1.258, 6.543, -11.604], [-3.768, 6.533, -11.611], [1.266, 6.541, -11.601], [3.781, 2.175, -11.602], [1.267, 2.174, -11.599], [5.036, 4.357, -11.606], [2.524, 4.354, -10.498], [0.001, 4.356, -10.503], [6.294, 2.176, -10.503], [-1.256, 6.536, -10.502], [-3.774, 6.535, -10.507], [3.781, 2.175, -10.502], [1.263, 6.535, -10.497], [1.26, 2.173, -10.496], [-2.513, 4.355, -10.503], [3.783, 5.082, -10.018], [-1.256, 5.082, -10.015], [1.263, 5.079, -10.018], [0.001, 2.903, -10.018], [2.522, 2.898, -10.016], [6.3, 0.721, -10.017], [5.038, 2.903, -10.012], [1.261, 0.718, -10.014], [3.78, 0.722, -10.015], [-1.257, 5.089, -8.468], [3.776, 5.084, -8.471], [1.262, 5.082, -8.472], [0.0, 2.905, -8.472], [1.259, 0.723, -8.468], [3.778, 0.724, -8.47], [2.52, 2.906, -8.469], [5.042, 2.906, -8.467], [6.294, 0.727, -8.472], [2.519, 1.451, -7.956], [-2.518, 5.81, -7.959], [3.781, 3.63, -7.959], [0.005, 5.812, -7.957], [2.518, 5.814, -7.96], [-1.255, 3.635, -7.958], [5.036, 1.451, -7.954], [0.0, 1.452, -7.958], [1.259, 3.629, -7.957], [2.52, 1.451, -6.416], [-2.517, 5.811, -6.421], [5.032, 1.45, -6.414], [-0.001, 5.811, -6.417], [3.778, 3.631, -6.419], [2.522, 5.81, -6.418], [0.005, 1.449, -6.418], [-1.256, 3.63, -6.418], [1.26, 3.63, -6.417], [-1.26, 6.538, -5.905], [0.002, 4.357, -5.902], [1.261, 6.535, -5.906], [1.262, 2.176, -5.902], [6.297, 2.174, -5.907], [3.776, 2.18, -5.9], [-3.773, 6.537, -5.903], [2.519, 4.356, -5.903], [5.038, 4.358, -5.909], [0.0, 4.356, -4.362], [-1.258, 6.54, -4.364], [5.038, -0.005, -4.365], [1.262, 2.179, -4.363], [-1.257, 2.176, -4.366], [3.779, 2.178, -4.362], [0.002, -0.004, -4.363], [-2.516, 4.358, -4.368], [2.519, 4.358, -4.364], [5.039, 2.904, -3.851], [3.778, 5.082, -3.85], [6.295, 0.723, -3.85], [0.002, 2.902, -3.851], [-1.258, 5.085, -3.852], [1.26, 0.726, -3.85], [2.522, 2.904, -3.851], [1.26, 5.084, -3.851], [3.78, 0.723, -3.851], [5.036, 2.907, -2.313], [3.777, 5.088, -2.313], [6.294, 0.727, -2.313], [0.0, 2.907, -2.313], [-1.259, 5.088, -2.313], [1.259, 0.727, -2.313], [2.518, 2.907, -2.313], [1.259, 5.088, -2.313], [3.777, 0.727, -2.313], [-1.259, 3.634, -1.799], [-2.518, 5.814, -1.799], [0.0, 1.454, -1.799], [1.259, 3.634, -1.799], [0.0, 5.814, -1.799], [2.518, 1.454, -1.799], [3.777, 3.634, -1.799], [2.518, 5.814, -1.799], [5.036, 1.454, -1.799], [-1.259, 3.634, -0.257], [-2.518, 5.814, -0.257], [0.0, 1.454, -0.257], [1.259, 3.634, -0.257], [0.0, 5.814, -0.257], [2.518, 1.454, -0.257], [3.777, 3.634, -0.257], [2.518, 5.814, -0.257], [5.036, 1.454, -0.257], [0.0, 4.361, 0.257], [2.518, 0.0, 0.257], [1.259, 2.18, 0.257], [2.518, 4.361, 0.257], [5.036, 0.0, 0.257], [3.777, 2.18, 0.257], [5.036, 4.361, 0.257], [0.0, 0.0, 0.257], [-1.259, 2.18, 0.257], [0.0, 4.361, 1.799], [2.518, 0.0, 1.799], [1.259, 2.18, 1.799], [2.518, 4.361, 1.799], [5.036, 0.0, 1.799], [3.777, 2.18, 1.799], [5.036, 4.361, 1.799], [-3.777, 6.541, 1.799], [-1.259, 2.18, 1.799], [1.259, 5.088, 2.313], [3.777, 0.727, 2.313], [2.518, 2.907, 2.313], [3.777, 5.088, 2.313], [6.294, 0.727, 2.313], [5.036, 2.907, 2.313], [-1.259, 5.088, 2.313], [1.259, 0.727, 2.313], [0.0, 2.907, 2.313], [1.259, 5.083, 3.85], [3.776, 0.726, 3.853], [2.52, 2.906, 3.849], [3.776, 5.087, 3.851], [6.293, 0.726, 3.854], [5.037, 2.907, 3.849], [-1.258, 5.086, 3.85], [1.262, 0.727, 3.852], [0.001, 2.906, 3.849], [-1.258, 3.633, 4.366], [5.035, 1.456, 4.366], [0.002, 1.453, 4.364], [2.516, 5.812, 4.363], [1.259, 3.631, 4.365], [3.779, 3.633, 4.364], [2.518, 1.454, 4.366], [-2.516, 5.813, 4.365], [0.001, 5.812, 4.364], [2.518, 1.453, 5.904], [1.259, 3.632, 5.905], [3.776, 3.633, 5.904], [-1.258, 3.632, 5.908], [-0.0, 5.811, 5.905], [2.521, 5.812, 5.906], [0.002, 1.454, 5.905], [-2.517, 5.812, 5.906], [5.037, 1.452, 5.908], [0.001, 4.358, 6.419], [6.297, 2.178, 6.42], [5.035, 4.358, 6.417], [2.518, -0.0, 6.416], [1.261, 2.179, 6.419], [0.002, 0.001, 6.418], [2.518, 4.358, 6.421], [3.775, 2.179, 6.416], [5.036, -0.004, 6.414], [-0.001, 4.358, 7.963], [-1.258, 2.179, 7.963], [5.038, 4.357, 7.961], [-1.256, 6.539, 7.96], [3.777, 6.539, 7.962], [1.26, 2.179, 7.963], [5.036, -0.002, 7.958], [3.777, 2.177, 7.96], [2.519, 4.358, 7.965], [3.779, 0.724, 8.443], [0.001, 2.904, 8.45], [1.26, 0.725, 8.444], [3.779, 5.085, 8.446], [-1.259, 5.086, 8.449], [1.259, 5.086, 8.445], [5.036, 2.904, 8.449], [6.294, 0.725, 8.449], [2.519, 2.904, 8.452], [3.782, 0.716, 9.544], [0.0, 2.907, 9.554], [3.779, 5.085, 9.547], [1.265, 0.73, 9.548], [-1.255, 5.093, 9.552], [1.255, 5.088, 9.548], [5.036, 2.899, 9.553], [6.292, 0.727, 9.552], [2.524, 2.899, 9.555], [3.693, 0.657, 12.283], [0.944, 4.357, 12.936], [5.632, 2.95, 12.94], [0.76, 1.171, 12.942], [3.706, 5.012, 13.693], [5.642, 0.735, 14.177], [2.659, 2.288, 14.189], [-0.96, 5.467, 14.184], [-0.075, 2.827, 15.075], [1.752, 5.032, 15.646], [4.67, 3.311, 15.644], [0.92, 0.154, 15.648], [3.705, 0.649, 16.404], [1.848, 2.81, 17.138], [6.505, 1.175, 17.14], [-1.014, 4.5, 17.14], [3.704, 5.009, 17.851], [1.804, 0.648, 18.577], [0.878, 5.542, 18.576], [4.654, 2.293, 18.576], [-0.072, 2.827, 19.304], [-1.93, 5.026, 20.011], [2.76, 3.336, 20.013], [6.507, 0.115, 20.014], [3.703, 0.644, 20.753], [5.525, 2.81, 21.509], [0.917, 1.14, 21.508], [0.89, 4.523, 21.509]]}, "structure_relaxed_in_r2scan": {"lattice_angstrom": [[7.553, 0.0, 0.0], [-3.777, 6.541, 0.0], [-0.04, -1.632, 39.07]], "species": ["Ge", "Nb", "Nb", "Nb", "Ge", "Nb", "Nb", "Nb", "Ge", "H", "H", "H", "H", "H", "H", "H", "H", "H", "C", "C", "C", "C", "C", "C", "C", "C", "C", "C", "C", "C", "C", "C", "C", "C", "C", "C", "C", "C", "C", "C", "C", "C", "C", "C", "C", "C", "C", "C", "C", "C", "C", "C", "C", "C", "C", "C", "C", "C", "C", "C", "C", "C", "C", "C", "C", "C", "C", "C", "C", "C", "C", "C", "C", "C", "C", "C", "C", "C", "C", "C", "C", "C", "C", "C", "C", "C", "C", "C", "C", "C", "C", "C", "C", "C", "C", "C", "C", "C", "C", "C", "C", "C", "C", "C", "C", "C", "C", "C", "C", "C", "C", "C", "C", "C", "C", "C", "C", "C", "C", "C", "C", "C", "C", "C", "C", "C", "C", "C", "C", "C", "C", "C", "C", "C", "C", "C", "C", "C", "C", "C", "C", "C", "C", "C", "C", "C", "C", "C", "C", "C", "C", "C", "C", "C", "C", "C", "C", "C", "C", "C", "C", "C", "C", "C", "C", "C", "C", "C", "C", "C", "C", "C", "C", "C", "C", "C", "C", "C", "C", "C", "C", "C", "C", "C", "C", "C", "C", "C", "C", "C", "C", "C", "C", "C", "C", "C", "C", "C", "H", "H", "H", "H", "H", "H", "H", "H", "H", "Ge", "Nb", "Nb", "Nb", "Ge", "Nb", "Nb", "Nb", "Ge", "Nb", "Nb", "Nb", "Ge", "Nb", "Nb", "Nb", "Ge", "Nb", "Nb", "Nb", "Ge", "Nb", "Nb", "Nb", "Ge", "Nb", "Nb", "Nb"], "cartesian_positions_angstrom": [[3.766, 6.656, -17.09], [2.686, 0.674, -16.231], [2.927, 4.037, -16.268], [5.698, 2.158, -16.231], [-0.041, 4.438, -15.647], [-2.753, 5.234, -14.952], [2.0, 6.389, -14.976], [0.698, 1.688, -14.928], [3.748, 2.312, -14.417], [2.531, 4.36, -11.628], [6.296, 2.186, -11.625], [-0.009, 4.364, -11.62], [-1.26, 6.545, -11.629], [-3.772, 6.54, -11.615], [1.257, 6.539, -11.621], [3.775, 2.183, -11.611], [1.262, 2.171, -11.629], [5.035, 4.362, -11.625], [2.522, 4.358, -10.524], [0.001, 4.362, -10.516], [6.297, 2.18, -10.521], [-1.258, 6.543, -10.525], [-3.775, 6.542, -10.508], [3.777, 2.182, -10.509], [1.262, 6.538, -10.514], [1.259, 2.177, -10.521], [-2.518, 4.362, -10.519], [3.776, 5.087, -10.031], [-1.26, 5.092, -10.033], [1.264, 5.084, -10.03], [0.002, 2.906, -10.034], [2.514, 2.907, -10.031], [6.294, 0.728, -10.03], [5.038, 2.908, -10.032], [1.262, 0.726, -10.032], [3.778, 0.726, -10.035], [-1.255, 5.086, -8.48], [3.775, 5.089, -8.479], [1.26, 5.087, -8.481], [0.001, 2.909, -8.483], [1.256, 0.728, -8.48], [3.78, 0.729, -8.487], [2.518, 2.904, -8.483], [5.032, 2.907, -8.482], [6.298, 0.723, -8.48], [2.518, 1.451, -7.972], [-2.517, 5.815, -7.969], [3.774, 3.636, -7.968], [0.002, 5.818, -7.969], [2.516, 5.814, -7.966], [-1.261, 3.632, -7.968], [5.04, 1.453, -7.97], [-0.001, 1.457, -7.969], [1.26, 3.633, -7.969], [2.52, 1.449, -6.43], [-2.518, 5.814, -6.422], [5.039, 1.453, -6.426], [0.004, 5.819, -6.427], [3.777, 3.634, -6.425], [2.517, 5.816, -6.424], [-0.005, 1.454, -6.427], [-1.261, 3.634, -6.424], [1.26, 3.633, -6.428], [-1.258, 6.539, -5.909], [-0.0, 4.363, -5.917], [1.26, 6.543, -5.911], [1.259, 2.178, -5.918], [6.294, 2.182, -5.91], [3.776, 2.18, -5.915], [-3.778, 6.543, -5.914], [2.516, 4.363, -5.913], [5.034, 4.36, -5.906], [0.003, 4.36, -4.371], [-1.26, 6.538, -4.364], [5.038, 0.004, -4.37], [1.258, 2.182, -4.372], [-1.261, 2.183, -4.368], [3.777, 2.18, -4.371], [-0.002, 0.0, -4.37], [-2.519, 4.363, -4.362], [2.515, 4.362, -4.369], [5.033, 2.908, -3.854], [3.774, 5.089, -3.856], [6.295, 0.73, -3.855], [-0.001, 2.909, -3.856], [-1.256, 5.084, -3.856], [1.257, 0.728, -3.856], [2.518, 2.907, -3.855], [1.256, 5.092, -3.855], [3.776, 0.727, -3.855], [5.036, 2.907, -2.313], [3.777, 5.088, -2.313], [6.294, 0.727, -2.313], [0.0, 2.907, -2.313], [-1.259, 5.088, -2.313], [1.259, 0.727, -2.313], [2.518, 2.907, -2.313], [1.259, 5.088, -2.313], [3.777, 0.727, -2.313], [-1.259, 3.634, -1.799], [-2.518, 5.814, -1.799], [0.0, 1.454, -1.799], [1.259, 3.634, -1.799], [0.0, 5.814, -1.799], [2.518, 1.454, -1.799], [3.777, 3.634, -1.799], [2.518, 5.814, -1.799], [5.036, 1.454, -1.799], [-1.259, 3.634, -0.257], [-2.518, 5.814, -0.257], [0.0, 1.454, -0.257], [1.259, 3.634, -0.257], [0.0, 5.814, -0.257], [2.518, 1.454, -0.257], [3.777, 3.634, -0.257], [2.518, 5.814, -0.257], [5.036, 1.454, -0.257], [0.0, 4.361, 0.257], [2.518, 0.0, 0.257], [1.259, 2.18, 0.257], [2.518, 4.361, 0.257], [5.036, 0.0, 0.257], [3.777, 2.18, 0.257], [5.036, 4.361, 0.257], [0.0, 0.0, 0.257], [-1.259, 2.18, 0.257], [0.0, 4.361, 1.799], [2.518, 0.0, 1.799], [1.259, 2.18, 1.799], [2.518, 4.361, 1.799], [5.036, 0.0, 1.799], [3.777, 2.18, 1.799], [5.036, 4.361, 1.799], [-3.777, 6.541, 1.799], [-1.259, 2.18, 1.799], [1.259, 5.088, 2.313], [3.777, 0.727, 2.313], [2.518, 2.907, 2.313], [3.777, 5.088, 2.313], [6.294, 0.727, 2.313], [5.036, 2.907, 2.313], [-1.259, 5.088, 2.313], [1.259, 0.727, 2.313], [0.0, 2.907, 2.313], [1.258, 5.085, 3.853], [3.776, 0.726, 3.854], [2.517, 2.905, 3.854], [3.777, 5.084, 3.853], [6.293, 0.726, 3.855], [5.035, 2.904, 3.854], [-1.256, 5.087, 3.852], [1.262, 0.726, 3.855], [0.003, 2.906, 3.854], [-1.26, 3.633, 4.366], [5.035, 1.453, 4.371], [0.0, 1.452, 4.366], [2.517, 5.811, 4.362], [1.261, 3.634, 4.367], [3.776, 3.632, 4.367], [2.519, 1.455, 4.373], [-2.518, 5.81, 4.367], [0.002, 5.812, 4.368], [2.518, 1.449, 5.917], [1.259, 3.632, 5.91], [3.78, 3.629, 5.911], [-1.259, 3.628, 5.912], [0.002, 5.81, 5.914], [2.518, 5.811, 5.905], [-0.0, 1.45, 5.91], [-2.516, 5.81, 5.913], [5.039, 1.451, 5.912], [0.0, 4.357, 6.429], [6.295, 2.176, 6.429], [5.037, 4.358, 6.428], [2.518, -0.004, 6.426], [1.258, 2.179, 6.425], [-0.0, -0.004, 6.422], [2.519, 4.359, 6.423], [3.779, 2.176, 6.424], [5.038, -0.002, 6.422], [0.001, 4.355, 7.982], [-1.257, 2.177, 7.982], [5.039, 4.356, 7.978], [-1.257, 6.536, 7.976], [3.778, 6.538, 7.974], [1.257, 2.179, 7.978], [5.036, -0.003, 7.974], [3.779, 2.178, 7.975], [2.517, 4.356, 7.975], [3.777, 0.724, 8.458], [-0.001, 2.905, 8.469], [1.26, 0.723, 8.458], [3.778, 5.084, 8.459], [-1.257, 5.084, 8.468], [1.259, 5.086, 8.463], [5.037, 2.904, 8.466], [6.295, 0.722, 8.464], [2.518, 2.904, 8.46], [3.779, 0.72, 9.56], [-0.001, 2.91, 9.575], [3.781, 5.085, 9.562], [1.266, 0.719, 9.564], [-1.256, 5.086, 9.572], [1.254, 5.087, 9.57], [5.039, 2.9, 9.572], [6.29, 0.725, 9.568], [2.521, 2.901, 9.563], [3.736, 0.665, 12.388], [0.94, 4.248, 12.905], [5.736, 3.036, 12.928], [0.581, 1.192, 12.952], [3.692, 4.987, 13.623], [5.637, 0.816, 14.246], [2.624, 2.274, 14.208], [-0.929, 5.468, 14.207], [-0.068, 2.852, 15.068], [1.741, 5.032, 15.616], [4.659, 3.326, 15.642], [0.91, 0.156, 15.628], [3.701, 0.651, 16.413], [1.873, 2.837, 17.1], [6.521, 1.156, 17.104], [-1.06, 4.528, 17.096], [3.694, 5.016, 17.814], [1.787, 0.658, 18.513], [0.898, 5.532, 18.536], [4.671, 2.318, 18.525], [-0.058, 2.821, 19.236], [-1.879, 5.001, 19.953], [2.74, 3.339, 19.944], [6.519, 0.154, 19.95], [3.712, 0.645, 20.637], [5.548, 2.812, 21.406], [0.933, 1.138, 21.433], [0.904, 4.522, 21.42]]}}, {"contact_face": "(111)", "contact_strains_percent": [3.8, 3.8], "area_angstrom2": 49.4, "formula": "C180H18Ge10Nb27", "electron_barrier_eV": 4.75, "hole_barrier_eV": 0.55, "interface_energy_J_per_m2": 0.79, "k_mesh": [4, 4, 1], "largest_force_eV_per_angstrom": 0.163, "relaxation_settled": true, "thickest_mixed_layer_angstrom": 0.0, "contact_atoms": 37, "contact_atoms_over_3.6_angstrom_from_the_semiconductors": 37, "structure_from_the_learned_potential": {"lattice_angstrom": [[7.553, 0.0, 0.0], [-3.777, 6.541, 0.0], [4.958, -3.036, 39.148]], "species": ["Ge", "Nb", "Nb", "Nb", "Ge", "Nb", "Nb", "Nb", "Ge", "H", "H", "H", "H", "H", "H", "H", "H", "H", "C", "C", "C", "C", "C", "C", "C", "C", "C", "C", "C", "C", "C", "C", "C", "C", "C", "C", "C", "C", "C", "C", "C", "C", "C", "C", "C", "C", "C", "C", "C", "C", "C", "C", "C", "C", "C", "C", "C", "C", "C", "C", "C", "C", "C", "C", "C", "C", "C", "C", "C", "C", "C", "C", "C", "C", "C", "C", "C", "C", "C", "C", "C", "C", "C", "C", "C", "C", "C", "C", "C", "C", "C", "C", "C", "C", "C", "C", "C", "C", "C", "C", "C", "C", "C", "C", "C", "C", "C", "C", "C", "C", "C", "C", "C", "C", "C", "C", "C", "C", "C", "C", "C", "C", "C", "C", "C", "C", "C", "C", "C", "C", "C", "C", "C", "C", "C", "C", "C", "C", "C", "C", "C", "C", "C", "C", "C", "C", "C", "C", "C", "C", "C", "C", "C", "C", "C", "C", "C", "C", "C", "C", "C", "C", "C", "C", "C", "C", "C", "C", "C", "C", "C", "C", "C", "C", "C", "C", "C", "C", "C", "C", "C", "C", "C", "C", "C", "C", "C", "C", "C", "C", "C", "C", "C", "C", "C", "C", "C", "C", "H", "H", "H", "H", "H", "H", "H", "H", "H", "Ge", "Nb", "Nb", "Nb", "Ge", "Nb", "Nb", "Nb", "Ge", "Nb", "Nb", "Nb", "Ge", "Nb", "Nb", "Nb", "Ge", "Nb", "Nb", "Nb", "Ge", "Nb", "Nb", "Nb", "Ge", "Nb", "Nb", "Nb"], "cartesian_positions_angstrom": [[1.271, 3.671, -17.07], [4.008, 3.124, -16.18], [0.382, 6.311, -16.178], [-0.566, 1.578, -16.17], [-2.496, 5.85, -15.659], [2.103, 2.03, -14.931], [2.289, 5.202, -14.937], [-0.563, 3.781, -14.931], [5.044, 1.498, -14.281], [-0.006, 0.005, -11.608], [2.524, 0.003, -11.603], [3.779, 2.188, -11.614], [5.035, 0.004, -11.606], [1.254, 2.195, -11.612], [-2.522, 4.352, -11.61], [0.012, 4.359, -11.609], [2.519, 4.354, -11.605], [-1.256, 2.184, -11.594], [-3.772, 6.544, -10.505], [3.779, 2.182, -10.513], [1.26, 2.183, -10.508], [2.52, 0.002, -10.5], [-2.518, 4.36, -10.507], [5.034, 0.006, -10.505], [2.519, 4.359, -10.501], [0.002, 4.365, -10.505], [-1.257, 2.18, -10.494], [1.263, 0.731, -10.018], [5.035, 2.908, -10.02], [1.261, 5.093, -10.02], [6.297, 0.724, -10.017], [-1.259, 5.088, -10.02], [3.777, 0.732, -10.014], [2.522, 2.904, -10.019], [0.003, 2.911, -10.02], [3.778, 5.09, -10.021], [1.256, 0.729, -8.473], [5.037, 2.902, -8.475], [6.299, 0.731, -8.474], [-1.255, 5.087, -8.475], [2.52, 2.908, -8.475], [1.257, 5.085, -8.476], [-0.002, 2.912, -8.475], [3.777, 0.731, -8.471], [3.776, 5.092, -8.476], [5.038, 1.451, -7.956], [2.516, 1.454, -7.96], [-1.262, 3.634, -7.961], [0.001, 1.461, -7.959], [0.001, 5.819, -7.961], [-2.514, 5.814, -7.962], [3.781, 3.636, -7.965], [1.26, 3.632, -7.961], [2.515, 5.816, -7.965], [2.52, 1.454, -6.421], [-1.257, 3.636, -6.421], [5.035, 1.455, -6.417], [-0.002, 5.815, -6.42], [1.259, 3.638, -6.42], [-2.52, 5.814, -6.42], [0.0, 1.452, -6.418], [3.778, 3.634, -6.423], [2.519, 5.815, -6.423], [1.26, 2.182, -5.912], [6.294, 2.182, -5.91], [-0.001, 4.362, -5.904], [2.515, 0.001, -5.91], [1.258, 6.542, -5.91], [-2.517, 4.36, -5.908], [2.521, 4.362, -5.907], [-0.0, -0.0, -5.903], [3.777, 2.182, -5.906], [1.262, 2.181, -4.369], [-1.26, 2.182, -4.365], [0.0, 4.361, -4.362], [2.518, 0.004, -4.37], [1.257, 6.541, -4.368], [-2.517, 4.359, -4.366], [3.776, 2.178, -4.366], [7.552, -0.0, -4.36], [2.518, 4.362, -4.365], [5.032, 2.906, -3.852], [3.778, 5.086, -3.851], [6.291, 0.727, -3.853], [0.003, 2.906, -3.854], [-1.26, 5.092, -3.854], [1.26, 0.727, -3.852], [2.52, 2.908, -3.852], [1.26, 5.089, -3.852], [3.776, 0.726, -3.851], [5.036, 2.907, -2.313], [3.777, 5.088, -2.313], [6.294, 0.727, -2.313], [0.0, 2.907, -2.313], [-1.259, 5.088, -2.313], [1.259, 0.727, -2.313], [2.518, 2.907, -2.313], [1.259, 5.088, -2.313], [3.777, 0.727, -2.313], [-1.259, 3.634, -1.799], [-2.518, 5.814, -1.799], [0.0, 1.454, -1.799], [1.259, 3.634, -1.799], [0.0, 5.814, -1.799], [2.518, 1.454, -1.799], [3.777, 3.634, -1.799], [2.518, 5.814, -1.799], [5.036, 1.454, -1.799], [-1.259, 3.634, -0.257], [-2.518, 5.814, -0.257], [0.0, 1.454, -0.257], [1.259, 3.634, -0.257], [0.0, 5.814, -0.257], [2.518, 1.454, -0.257], [3.777, 3.634, -0.257], [2.518, 5.814, -0.257], [5.036, 1.454, -0.257], [0.0, 4.361, 0.257], [2.518, 0.0, 0.257], [1.259, 2.18, 0.257], [2.518, 4.361, 0.257], [5.036, 0.0, 0.257], [3.777, 2.18, 0.257], [5.036, 4.361, 0.257], [0.0, 0.0, 0.257], [-1.259, 2.18, 0.257], [0.0, 4.361, 1.799], [2.518, 0.0, 1.799], [1.259, 2.18, 1.799], [2.518, 4.361, 1.799], [5.036, 0.0, 1.799], [3.777, 2.18, 1.799], [5.036, 4.361, 1.799], [-3.777, 6.541, 1.799], [-1.259, 2.18, 1.799], [1.259, 5.088, 2.313], [3.777, 0.727, 2.313], [2.518, 2.907, 2.313], [3.777, 5.088, 2.313], [6.294, 0.727, 2.313], [5.036, 2.907, 2.313], [-1.259, 5.088, 2.313], [1.259, 0.727, 2.313], [0.0, 2.907, 2.313], [1.259, 5.089, 3.853], [3.778, 0.727, 3.853], [2.518, 2.911, 3.852], [3.777, 5.09, 3.852], [6.294, 0.728, 3.852], [5.036, 2.908, 3.851], [-1.259, 5.088, 3.853], [1.258, 0.729, 3.854], [-0.001, 2.909, 3.852], [2.518, 5.816, 4.367], [3.778, 3.636, 4.364], [5.036, 1.455, 4.366], [-1.26, 3.634, 4.366], [-2.518, 5.816, 4.364], [-0.002, 1.456, 4.366], [0.0, 5.815, 4.364], [1.258, 3.635, 4.364], [2.519, 1.457, 4.361], [2.516, 5.814, 5.912], [3.775, 3.632, 5.907], [5.036, 1.452, 5.909], [-1.261, 3.636, 5.908], [0.0, 1.449, 5.908], [-0.002, 5.811, 5.907], [-2.516, 5.815, 5.906], [1.261, 3.633, 5.907], [2.516, 1.455, 5.904], [2.518, 4.359, 6.423], [3.778, 6.537, 6.423], [-1.257, 6.543, 6.419], [1.255, 6.539, 6.422], [0.002, 4.357, 6.419], [5.032, 4.362, 6.419], [3.775, 2.178, 6.418], [1.258, 2.18, 6.421], [6.296, 2.18, 6.418], [2.518, 0.002, 7.962], [2.516, 4.362, 7.968], [-0.0, -0.001, 7.967], [-0.002, 4.361, 7.963], [-2.516, 4.361, 7.962], [1.259, 6.538, 7.966], [1.26, 2.177, 7.966], [3.777, 2.18, 7.963], [-1.26, 2.181, 7.962], [3.776, 0.726, 8.444], [-1.259, 5.091, 8.446], [3.778, 5.086, 8.447], [1.255, 5.086, 8.452], [-0.0, 2.906, 8.443], [2.518, 2.908, 8.45], [5.035, 2.908, 8.45], [1.259, 0.724, 8.453], [6.294, 0.728, 8.448], [3.771, 0.723, 9.546], [-1.258, 5.087, 9.546], [3.782, 5.084, 9.549], [1.25, 5.087, 9.554], [0.0, 2.915, 9.546], [5.034, 2.916, 9.552], [1.269, 0.726, 9.555], [2.519, 2.91, 9.552], [6.301, 0.726, 9.549], [-1.331, 5.009, 12.287], [3.275, 4.471, 12.938], [0.604, 2.707, 12.942], [3.475, 1.285, 12.944], [6.23, 0.637, 13.696], [0.616, 4.912, 14.18], [1.555, 0.185, 14.187], [5.183, 3.362, 14.186], [2.451, 2.818, 15.077], [3.444, 5.494, 15.648], [-0.363, 2.338, 15.65], [4.272, 0.621, 15.646], [-1.325, 4.999, 16.406], [1.474, 4.468, 17.138], [1.507, 1.143, 17.141], [4.374, 2.838, 17.142], [6.228, 0.637, 17.852], [-0.372, 3.351, 18.579], [3.403, 0.1, 18.58], [4.328, 4.999, 18.58], [2.451, 2.819, 19.307], [5.286, 2.306, 20.012], [1.479, 5.523, 20.015], [0.597, 0.62, 20.013], [-1.322, 4.996, 20.754], [3.417, 1.118, 21.511], [3.444, 4.494, 21.513], [0.51, 2.835, 21.517]]}, "structure_relaxed_in_r2scan": {"lattice_angstrom": [[7.553, 0.0, 0.0], [-3.777, 6.541, 0.0], [4.947, -3.032, 38.958]], "species": ["Ge", "Nb", "Nb", "Nb", "Ge", "Nb", "Nb", "Nb", "Ge", "H", "H", "H", "H", "H", "H", "H", "H", "H", "C", "C", "C", "C", "C", "C", "C", "C", "C", "C", "C", "C", "C", "C", "C", "C", "C", "C", "C", "C", "C", "C", "C", "C", "C", "C", "C", "C", "C", "C", "C", "C", "C", "C", "C", "C", "C", "C", "C", "C", "C", "C", "C", "C", "C", "C", "C", "C", "C", "C", "C", "C", "C", "C", "C", "C", "C", "C", "C", "C", "C", "C", "C", "C", "C", "C", "C", "C", "C", "C", "C", "C", "C", "C", "C", "C", "C", "C", "C", "C", "C", "C", "C", "C", "C", "C", "C", "C", "C", "C", "C", "C", "C", "C", "C", "C", "C", "C", "C", "C", "C", "C", "C", "C", "C", "C", "C", "C", "C", "C", "C", "C", "C", "C", "C", "C", "C", "C", "C", "C", "C", "C", "C", "C", "C", "C", "C", "C", "C", "C", "C", "C", "C", "C", "C", "C", "C", "C", "C", "C", "C", "C", "C", "C", "C", "C", "C", "C", "C", "C", "C", "C", "C", "C", "C", "C", "C", "C", "C", "C", "C", "C", "C", "C", "C", "C", "C", "C", "C", "C", "C", "C", "C", "C", "C", "C", "C", "C", "C", "C", "H", "H", "H", "H", "H", "H", "H", "H", "H", "Ge", "Nb", "Nb", "Nb", "Ge", "Nb", "Nb", "Nb", "Ge", "Nb", "Nb", "Nb", "Ge", "Nb", "Nb", "Nb", "Ge", "Nb", "Nb", "Nb", "Ge", "Nb", "Nb", "Nb", "Ge", "Nb", "Nb", "Nb"], "cartesian_positions_angstrom": [[1.282, 3.686, -16.982], [3.971, 3.112, -16.126], [0.415, 6.304, -16.122], [-0.581, 1.656, -16.147], [-2.521, 5.832, -15.525], [1.954, 2.021, -14.87], [2.282, 5.091, -14.823], [-0.463, 3.869, -14.847], [5.055, 1.505, -14.3], [-0.002, 0.003, -11.627], [2.52, 0.001, -11.624], [3.778, 2.179, -11.616], [5.033, 0.002, -11.614], [1.256, 2.184, -11.623], [-2.52, 4.358, -11.624], [0.005, 4.36, -11.621], [2.515, 4.358, -11.621], [-1.26, 2.18, -11.614], [-3.777, 6.54, -10.523], [3.775, 2.18, -10.513], [1.26, 2.18, -10.516], [2.517, 0.001, -10.52], [-2.517, 4.361, -10.52], [5.036, -0.001, -10.512], [2.518, 4.362, -10.513], [-0.001, 4.36, -10.513], [-1.258, 2.181, -10.511], [1.257, 0.726, -10.032], [5.034, 2.909, -10.028], [1.258, 5.087, -10.028], [6.296, 0.726, -10.028], [-1.26, 5.089, -10.032], [3.776, 0.726, -10.029], [2.517, 2.908, -10.028], [0.001, 2.907, -10.028], [3.777, 5.088, -10.032], [1.259, 0.727, -8.482], [5.036, 2.906, -8.48], [6.294, 0.728, -8.48], [-1.259, 5.088, -8.482], [2.518, 2.909, -8.478], [1.26, 5.087, -8.478], [-0.002, 2.907, -8.478], [3.776, 0.727, -8.48], [3.775, 5.087, -8.481], [5.034, 1.454, -7.965], [2.517, 1.454, -7.968], [-1.26, 3.635, -7.967], [0.0, 1.453, -7.967], [-0.001, 5.814, -7.968], [-2.518, 5.814, -7.97], [3.778, 3.633, -7.968], [1.257, 3.633, -7.966], [2.518, 5.816, -7.967], [2.519, 1.453, -6.426], [-1.259, 3.634, -6.425], [5.033, 1.453, -6.423], [-0.001, 5.816, -6.426], [1.259, 3.634, -6.423], [-2.518, 5.814, -6.427], [0.0, 1.453, -6.424], [3.777, 3.634, -6.424], [2.517, 5.814, -6.424], [1.26, 2.18, -5.913], [6.293, 2.18, -5.911], [-0.001, 4.363, -5.913], [2.516, -0.0, -5.911], [1.258, 6.541, -5.911], [-2.518, 4.361, -5.91], [2.518, 4.361, -5.911], [0.0, -0.001, -5.911], [3.776, 2.181, -5.908], [1.258, 2.181, -4.37], [-1.259, 2.18, -4.369], [0.0, 4.36, -4.37], [2.517, -0.001, -4.369], [1.259, 6.542, -4.369], [-2.518, 4.362, -4.367], [3.777, 2.181, -4.366], [7.554, 0.001, -4.369], [2.517, 4.36, -4.369], [5.037, 2.908, -3.855], [3.775, 5.088, -3.855], [6.294, 0.727, -3.854], [-0.001, 2.908, -3.855], [-1.258, 5.087, -3.854], [1.259, 0.728, -3.855], [2.516, 2.907, -3.854], [1.258, 5.087, -3.855], [3.775, 0.726, -3.855], [5.036, 2.907, -2.313], [3.777, 5.088, -2.313], [6.294, 0.727, -2.313], [0.0, 2.907, -2.313], [-1.259, 5.088, -2.313], [1.259, 0.727, -2.313], [2.518, 2.907, -2.313], [1.259, 5.088, -2.313], [3.777, 0.727, -2.313], [-1.259, 3.634, -1.799], [-2.518, 5.814, -1.799], [0.0, 1.454, -1.799], [1.259, 3.634, -1.799], [0.0, 5.814, -1.799], [2.518, 1.454, -1.799], [3.777, 3.634, -1.799], [2.518, 5.814, -1.799], [5.036, 1.454, -1.799], [-1.259, 3.634, -0.257], [-2.518, 5.814, -0.257], [0.0, 1.454, -0.257], [1.259, 3.634, -0.257], [0.0, 5.814, -0.257], [2.518, 1.454, -0.257], [3.777, 3.634, -0.257], [2.518, 5.814, -0.257], [5.036, 1.454, -0.257], [0.0, 4.361, 0.257], [2.518, 0.0, 0.257], [1.259, 2.18, 0.257], [2.518, 4.361, 0.257], [5.036, 0.0, 0.257], [3.777, 2.18, 0.257], [5.036, 4.361, 0.257], [0.0, 0.0, 0.257], [-1.259, 2.18, 0.257], [0.0, 4.361, 1.799], [2.518, 0.0, 1.799], [1.259, 2.18, 1.799], [2.518, 4.361, 1.799], [5.036, 0.0, 1.799], [3.777, 2.18, 1.799], [5.036, 4.361, 1.799], [-3.777, 6.541, 1.799], [-1.259, 2.18, 1.799], [1.259, 5.088, 2.313], [3.777, 0.727, 2.313], [2.518, 2.907, 2.313], [3.777, 5.088, 2.313], [6.294, 0.727, 2.313], [5.036, 2.907, 2.313], [-1.259, 5.088, 2.313], [1.259, 0.727, 2.313], [0.0, 2.907, 2.313], [1.259, 5.088, 3.855], [3.778, 0.727, 3.855], [2.518, 2.908, 3.855], [3.777, 5.088, 3.855], [6.294, 0.727, 3.855], [5.036, 2.907, 3.855], [-1.258, 5.087, 3.855], [1.259, 0.727, 3.855], [-0.0, 2.908, 3.855], [2.517, 5.815, 4.37], [3.777, 3.634, 4.368], [5.036, 1.454, 4.37], [-1.259, 3.634, 4.37], [-2.518, 5.815, 4.368], [-0.001, 1.454, 4.368], [-0.0, 5.814, 4.369], [1.259, 3.635, 4.368], [2.518, 1.454, 4.368], [2.518, 5.814, 5.913], [3.776, 3.634, 5.912], [5.035, 1.454, 5.913], [-1.259, 3.634, 5.913], [0.001, 1.453, 5.911], [0.0, 5.814, 5.912], [-2.518, 5.815, 5.911], [1.26, 3.634, 5.91], [2.517, 1.454, 5.911], [2.518, 4.36, 6.424], [3.777, 6.541, 6.424], [-1.259, 6.542, 6.423], [1.258, 6.542, 6.424], [0.001, 4.36, 6.423], [5.034, 4.361, 6.422], [3.775, 2.18, 6.424], [1.259, 2.181, 6.425], [6.295, 2.18, 6.424], [2.518, 0.0, 7.972], [2.519, 4.362, 7.974], [-0.0, -0.001, 7.974], [-0.002, 4.361, 7.971], [-2.516, 4.361, 7.971], [1.26, 6.541, 7.974], [1.26, 2.18, 7.975], [3.776, 2.181, 7.974], [-1.26, 2.182, 7.974], [3.776, 0.727, 8.458], [-1.259, 5.089, 8.46], [3.778, 5.087, 8.46], [1.258, 5.087, 8.459], [0.001, 2.908, 8.457], [2.518, 2.909, 8.458], [5.034, 2.908, 8.461], [1.259, 0.726, 8.46], [6.294, 0.728, 8.46], [3.773, 0.724, 9.564], [-1.259, 5.088, 9.561], [3.782, 5.087, 9.565], [1.254, 5.086, 9.563], [0.0, 2.912, 9.563], [5.035, 2.912, 9.564], [1.263, 0.725, 9.564], [2.518, 2.908, 9.564], [6.296, 0.727, 9.564], [-1.317, 5.01, 12.378], [3.177, 4.408, 12.912], [0.681, 2.578, 12.955], [3.496, 1.41, 12.934], [6.22, 0.611, 13.614], [0.62, 4.874, 14.21], [1.627, 0.203, 14.23], [5.163, 3.386, 14.204], [2.458, 2.831, 15.067], [3.451, 5.496, 15.609], [-0.362, 2.329, 15.625], [4.297, 0.625, 15.63], [-1.326, 4.997, 16.409], [1.483, 4.5, 17.097], [1.479, 1.143, 17.1], [4.403, 2.808, 17.092], [6.233, 0.624, 17.809], [-0.37, 3.34, 18.509], [3.409, 0.124, 18.521], [4.308, 5.001, 18.533], [2.43, 2.82, 19.237], [5.238, 2.325, 19.951], [1.48, 5.504, 19.943], [0.606, 0.645, 19.946], [-1.334, 5.0, 20.634], [3.396, 1.146, 21.413], [3.428, 4.499, 21.419], [0.489, 2.846, 21.435]]}}], "notes_on_the_results": {"notes": ["at hole barriers under 0.59 eV the Fermi level is inside r²SCAN's own valence band, whose holes may hold the barrier up", "the search could add or remove atoms at the chemical potentials given, as if from a reservoir, and the interface energy includes what that gained; had the two crystals been their only source, with pure elements left over, the same cells would give 0.90 J/m², or less if those elements reacted in turn"]}, "run_times": ["structure search with the learned potential PET-MAD, 2 runs (235 atoms): 2,741 to 2,756 s each on 16 vCPUs (AMD EPYC).", "r²SCAN relaxation in our DFT code, 2 runs (235 atoms): 290 to 1,490 s each on 16 vCPUs (AMD EPYC, Intel Xeon).", "r²SCAN single point in our DFT code, 2 runs (235 atoms): 736 to 1,239 s each on 16 vCPUs (Intel Xeon)."]}